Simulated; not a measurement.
{"formula": "K2NaPdF6", "space_group": "I4/mmm", "property": "band gap", "method": {"name": "HSE06, without phonons or spin–orbit coupling", "program": "dft", "known_error": "In our one test on a magnet of a 4d or 5d metal HSE06's gap was about 2 eV wider than the measured one, and in 44 magnetic insulators of 3d metals it missed by 0.7 eV on average."}, "notes": ["Whether the gap is direct is judged in the zone of the magnetic cell, which is twice as large as the crystal's primitive cell and folds its bands.", "Excitations within a partly filled d shell can absorb light far below this gap.", "The remaining notes are on the crystal's structure and ground state.", "r²SCAN can choose the wrong magnetic order, or give one to a crystal that really has none."], "caution": "The crystal's structure or ground state is in some doubt; see the notes after the results.", "values": {"band_gap_eV": 2.69, "gap_type": "indirect", "least_direct_gap_eV": 2.75, "sizes_of_the_largest_moments_within_atomic_spheres_μB": {"Pd": 0.61, "F": 0.12}}, "structure": {"cell": {"a": 5.857, "c": 8.699}, "sites": [["K", "4d", 0, 0.5, 0.25], ["Na", "2a", 0, 0, 0], ["Pd", "2b", 0, 0, 0.5], ["F", "4e", 0, 0, 0.2516], ["F", "8h", 0.2641, 0.2641, 0]], "relaxed_in": "r²SCAN", "starting_structure": "a calculated one from the Materials Project"}, "ground_state": {"method": "r²SCAN", "program": "dft", "energy_above_hull_meV_per_atom": 0, "band_gap_eV": 0.91, "magnetic_order": "antiferromagnetic", "kind_of_order_is_decided_in_this_method": false}, "notes_on_the_results": {"notes": ["The remaining notes are on the crystal's structure and ground state.", "Learned potentials relaxed some other structures of this formula and put them higher, and DFT didn't calculate them, so one may still be lower.", "The magnetic order is undecided, since the lowest states are too close to rank with confidence."]}, "run_times": {"this_property": ["HSE06 single point (20 atoms, 32 k-points, spin-polarised): 17 s on 16 vCPUs (AMD EPYC)."]}}